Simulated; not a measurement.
{"formula": "RbCuPaSe3", "space_group": "Cmcm", "property": "effective masses", "method": {"name": "r²SCAN+rVV10 without spin–orbit coupling or phonons, as the bare bands' conductivity masses, averaged over each edge's carriers at 300 K", "program": "The DFT code and BoltzTraP2 26.3.1"}, "notes": ["A carrier's mass is the harmonic mean over directions.", "The distance to the next band is the least at one k-point, among the states within 0.1 eV of the edge.", "The masses are averaged over magnetic domains.", "The moments are held in their order, which a real crystal may have lost at 300 K. Another order, even of nearly the same energy, can halve or double a heavy mass.", "Values are capped at 50 mₑ. A heavier mass is only rough, and the interpolation's noise can make it far too light.", "In reality an actinide's 5f bands are much changed by spin–orbit coupling and by correlation, which are left out, so the figures for any edge that is made of them are only a rough guide.", "The remaining notes are on the crystal's structure and ground state.", "Few compounds of Pa have been made, so a missing competing phase is likelier than usual.", "A partly filled 5f shell has several states in r²SCAN, and a calculation can end in one that is up to 0.1 eV per atom above the lowest, with another gap and another ranking of the magnetic orders.", "r²SCAN puts the filled 5f levels of protactinium too high and the empty ones too low, so the real gap may be much wider than r²SCAN's.", "With spin–orbit coupling a gap in r²SCAN+rVV10 is usually too narrow, so it needn't be nearer the real one than the gap without.", "r²SCAN+rVV10 can choose the wrong magnetic order, or give one to a crystal that really has none."], "caution": "Some of these results are doubtful; see the notes after them.", "values": {"electron_mass_mₑ": 6.0, "electron_masses_by_direction_mₑ": {"along a": 3.0, "along c": 11, "along b": 14}, "electron_density_of_states_mass_mₑ": 9.4, "effective_density_of_conduction_states_at_300_K_per_cm3": 7.2e+20, "distance_to_the_next_conduction_band_of_its_spin_eV": 0.0, "hole_mass_mₑ": "over 50", "hole_masses_by_direction_mₑ": {"along a": 28, "along c": "over 50", "along b": "over 50"}, "hole_density_of_states_mass_mₑ": 24, "effective_density_of_valence_states_at_300_K_per_cm3": 2.9e+21, "distance_to_the_next_valence_band_of_its_spin_eV": 0.0}, "structure": {"cell": {"a": 4.157, "b": 14.846, "c": 10.775}, "sites": [["Rb", "4c", 0, 0.2565, 0.25], ["Cu", "4c", 0, 0.5337, 0.25], ["Pa", "4a", 0, 0, 0], ["Se", "4c", 0, 0.9384, 0.25], ["Se", "8f", 0, 0.3745, 0.5625]], "relaxed_in": "r²SCAN+rVV10", "starting_structure": "a calculated one from the Open Quantum Materials Database"}, "ground_state": {"method": "r²SCAN+rVV10", "program": "dft", "energy_above_hull_meV_per_atom": 0, "magnetic_order": "antiferromagnetic"}, "notes_on_the_results": {"notes": ["Holes: 27.8 mₑ along a, 100 along c and 340 along b, with a harmonic mean of 61. Their density-of-states mass, with all bands and valleys, is 23.5 mₑ. At the edge's own wavevector, the next band of its spin lies 0.01 eV lower. Among the states within 0.1 eV of the edge, that vertical distance falls to zero.", "The gap of these bands, 0.77 eV, is well under HSE06's, 2.11, so their edges may be other states than the real ones, or have other shapes.", "The magnetic cell is twice as large as the crystal's primitive cell. That folds the bands, so the next band can be the same one, brought from another wavevector.", "The remaining notes are on the crystal's structure and ground state.", "The ground state's moments on protactinium are the spins alone, without the orbital moments that spin–orbit coupling brings. The real moments on protactinium, and their order, may be quite different, or they may vanish.", "The ground state's band edges weren't searched for again with spin–orbit coupling, so its gap with that may be too wide."], "on_the_method": {"known_error": "We have no test on magnets or on bands as narrow as its electrons' and holes', whose masses depend strongly on the functional, and whose real carriers often hop as small polarons."}}, "run_times": {"this_property": ["r²SCAN+rVV10 single point with band energies, 6 runs (24 atoms, 60 k-points, spin-polarised): from 38 s (bands at 2 k-points) to 7.1 min (bands at 258 k-points) on 16 vCPUs, summing to 20 min.", "BoltzTraP2, band interpolation and Boltzmann transport (24 atoms, 22 bands, 476 irreducible k-points): 10 s on 4 vCPUs (AMD EPYC).", "Together these used 5.4 vCPU-hours."]}}